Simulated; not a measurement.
{"series": "desorption of a radical, as the site changes (reaction: H* → H(g); crystal: GaAs; face: (001)-β2(2×4); cover of the other sites: none; other atom's group: nothing)", "what_changes": "the site", "about": "These values are gathered from the members' own records, and the series may have further members that aren't given here. A pair of members is compared in the methods that have both. The methods disagree on it if two put it in opposite orders, each by more than any stated margin, and it's otherwise too close to tell if one is within that margin. Signs are counted likewise. A percentage is null where the mean size is within the margin. Agreement between methods doesn't show that they're right.", "quantities": [{"quantity": "the desorption energy, in eV", "methods_and_checks": ["Plane-wave PAW DFT on slabs in the DFT code, with no zero-point terms. A learned potential proposed the structures, r²SCAN+rVV10 converged them, and any other method is a single point on those. Too few measurements were found to check this sort of step. Against the measured barrier to methyl's desorption from GaAs(001), whose face and coverage needn't be ours, r²SCAN+rVV10 was 0.37 eV too low (19% of its size). On the same structures the error was 0.26 eV (13%) in HSE06-D3(BJ), 0.36 eV (18%) in rev-vdW-DF2, 0.74 eV (38%) in RPBE. RPBE has no dispersion term, so can put a state that dispersion binds, as it does a large adsorbed molecule, far too high. The methods' agreement is therefore also counted without it."], "members": [{"member": "at a surface As atom", "r²SCAN+rVV10": 1.8, "HSE06-D3(BJ)": 1.73, "rev-vdW-DF2": 1.82, "RPBE": 1.59}, {"member": "at a surface Ga atom at the trench's edge", "r²SCAN+rVV10": 1.84, "HSE06-D3(BJ)": 1.74, "rev-vdW-DF2": 1.81, "RPBE": 1.58}], "agreement": {"margin": 0.03, "all methods but RPBE": {"on_each_member's_sign": {"agree": 2, "disagree": 0}, "on_each_pair's_order": {"agree": 0, "disagree": 0, "too_close_to_tell": 1}}, "all methods": {"on_each_member's_sign": {"agree": 2, "disagree": 0}, "on_each_pair's_order": {"agree": 0, "disagree": 0, "too_close_to_tell": 1}}, "HSE06-D3(BJ) against r²SCAN+rVV10": {"on_each_member's_sign": {"agree": 2, "disagree": 0}, "on_each_pair's_order": {"agree": 0, "disagree": 0, "too_close_to_tell": 1}, "mean_difference": -0.085, "mean_absolute_difference_as_percent_of_the_mean_size": 4.7, "mean_absolute_difference_in_changes_between_members_as_percent_of_their_mean_size": 75.0}, "rev-vdW-DF2 against r²SCAN+rVV10": {"on_each_member's_sign": {"agree": 2, "disagree": 0}, "on_each_pair's_order": {"agree": 0, "disagree": 0, "too_close_to_tell": 1}, "mean_difference": -0.005, "mean_absolute_difference_as_percent_of_the_mean_size": 1.4, "mean_absolute_difference_in_changes_between_members_as_percent_of_their_mean_size": 125.0}, "RPBE against r²SCAN+rVV10": {"on_each_member's_sign": {"agree": 2, "disagree": 0}, "on_each_pair's_order": {"agree": 0, "disagree": 0, "too_close_to_tell": 1}, "mean_difference": -0.235, "mean_absolute_difference_as_percent_of_the_mean_size": 12.9, "mean_absolute_difference_in_changes_between_members_as_percent_of_their_mean_size": 125.0}}}]}